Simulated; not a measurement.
{"formula": "PuH3", "space_group": "P6_3/mmc", "property": "electronic permittivity and Born charges", "method": {"name": "HSE06 perturbation theory, with the ions held, on the structure from r²SCAN, in its magnetic order", "program": "dft", "known_error": "In our tests of HSE06 on 15 magnetic insulators, beside four in which it gave no value or didn't finish, the electronic permittivity was typically 6% from the measured one, and no crystal's mean error was much over 10%, except in two compounds of Eu, whose values were 20 and 51% too high."}, "notes": ["The indices and the reflectance, at normal incidence, hold well below the gap and above the vibrations, and the polarisability is by Clausius and Mossotti's relation. A single permittivity is a mean over directions, and the single index and the reflectance follow from the mean electronic permittivity. The principal indices are listed lowest first, and the birefringence is their spread.", "Tensors have x along a and y in the plane of a and b, and a Born tensor is that of the atom at its site's listed position, with a row for each direction of the field. An element's sites are numbered in the structure's order.", "The structure's stability wasn't tested in HSE06.", "The remaining notes are on the crystal's structure and ground state.", "A partly filled 5f shell has several states in r²SCAN, and a calculation can end in one that is up to 0.1 eV per atom above the lowest, with another gap and another ranking of the magnetic orders.", "r²SCAN puts the filled 5f levels of plutonium too high and the empty ones too low, so the real gap may be much wider than r²SCAN's.", "With spin–orbit coupling a gap in r²SCAN is usually too narrow, so it needn't be nearer the real one than the gap without.", "r²SCAN can choose the wrong magnetic order, or give one to a crystal that really has none."], "caution": "Some of these results are doubtful; see the notes after them.", "structure": {"cell": {"a": 3.752, "c": 6.714}, "sites": [["Pu", "2c", "1/3", "2/3", 0.25], ["H", "2b", 0, 0, 0.25], ["H", "4f", "1/3", "2/3", 0.5922]], "relaxed_in": "r²SCAN", "starting_structure": "a calculated one from the Materials Project"}, "values": {"electronic_permittivity": 7.37, "refractive_index": 2.71, "principal_refractive_indices": [2.621, 2.76, 2.76], "birefringence": 0.139, "reflectance_below_the_gap": 0.213, "electronic_polarisability_Å3_per_formula_unit": 6.64, "electronic_permittivity_tensor": [[7.62, 0, 0], [0, 7.62, 0], [0, 0, 6.87]], "born_charges_e": [{"site": "Pu", "mean": 2.82, "tensor": [[2.97, 0, 0], [0, 2.97, 0], [0, 0, 2.53]]}, {"site": "H1", "mean": -0.87, "tensor": [[-1.14, 0, 0], [0, -1.14, 0], [0, 0, -0.35]]}, {"site": "H2", "mean": -0.97, "tensor": [[-0.92, 0, 0], [0, -0.92, 0], [0, 0, -1.09]]}]}, "ground_state": {"method": "r²SCAN", "program": "dft", "energy_above_hull_meV_per_atom": 0, "magnetic_order": "antiferromagnetic"}, "notes_on_the_results": {"notes": ["Where the gap without exact exchange is narrow or closed, as it is here, HSE06's electronic permittivity can be far off.", "Spin–orbit coupling closes the gap in r²SCAN, so these values, which leave it out, may be far off.", "The remaining notes are on the crystal's structure and ground state.", "The ground state's moments on plutonium are the spins alone, without the orbital moments that spin–orbit coupling brings. The real moments on plutonium, and their order, may be quite different, or they may vanish."]}, "run_times": {"this_property": ["HSE06 single point (8 atoms, 144 k-points, spin-polarised): 46 s on 16 vCPUs (AMD EPYC).", "HSE06 DFPT permittivity and Born charges with their ground state (8 atoms, 144 k-points, 600-point k-mesh for the field's response in a reduced basis, 2,048-point k-mesh for the sum of the electric susceptibility, 32-point k-mesh for the exact exchange in that response, spin-polarised): 18 min on 16 vCPUs (AMD EPYC).", "Together these used 4.9 vCPU-hours."]}}